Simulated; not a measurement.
{"formula": "NiFe2O4", "space_group": "Imma", "property": "the elastic constants, and the bulk, shear and Young's moduli, in a hybrid", "method": {"name": "small strains in a hybrid, starting from the crystal as relaxed in r²SCAN0", "program": "dft", "run_in": "r²SCAN0", "as_run": ["The DFT code strained the relaxed crystal in r²SCAN0. Its stresses aren't corrected for its coarse k-mesh, since r²SCAN may not hold this insulator's state."], "by_quantity": ["elastic constant C₁₁, elastic constant C₁₂, elastic constant C₁₃, elastic constant C₃₃, elastic constant C₄₄, elastic constant C₆₆: r²SCAN0; in the model cell's axes, which needn't be the real crystal's"], "in_general": "The crystal is strained slightly along each independent direction, in the hybrid that relaxed it and its own magnetic order. Each cell's atoms are relaxed on a coarse k-mesh, and r²SCAN's change of stress on a fine one corrects for that, except in a magnetic or correlated insulator, or where a strain nearly closes r²SCAN's gap. The moduli are Hill's means at 0 K. The DFT code relaxes the crystal and each strained cell's atoms, and gives the stresses. Our own scripts combine them and fit the constants.", "caveats": ["The real crystal is a cubic inverse spinel, with Ni and Fe mixed on the octahedral sites. This is an ordered model of it, in Imma, whose a and b axes lie at 45° to the cube's."]}, "caution": "Some of these results are doubtful; see the notes after them.", "values": {"bulk_modulus_in_GPa": 214, "shear_modulus_in_GPa": 84, "Young's_modulus_in_GPa": 224}, "structure": {"cell": {"a": 5.895, "b": 5.867, "c": 8.281}, "sites": [["Ni", "4a", 0, 0, 0], ["Fe", "4c", 0.25, 0.25, 0.25], ["Fe", "4e", 0, 0.25, 0.6208], ["O", "8h", 0, 0.0149, 0.2486], ["O", "8i", 0.2418, 0.25, 0.01]], "relaxed_in": "r²SCAN0", "starting_structure": "a calculated one from the Materials Project"}, "notes_on_the_results": {"notes": ["The DFT code strained the relaxed crystal in r²SCAN0. Its stresses aren't corrected for its coarse k-mesh, since r²SCAN may not hold this insulator's state.", "Elastic constants in GPa (atoms relaxed under strains of about 1%, x along a and y in the plane of a and b): C₁₁ = 350, C₁₂ = 135, C₁₃ = 163, C₂₂ = 331, C₂₃ = 177, C₃₃ = 297, C₄₄ = 96.2, C₅₅ = 102, C₆₆ = 66.6.", "A polycrystal, by Hill's mean: bulk modulus 214 GPa, shear modulus 84.4 GPa, Young's modulus 224 GPa, Poisson's ratio 0.33."]}, "run_times": {"this_calculation": ["r²SCAN0 relaxation in a fixed cell for the elastic constants, 7 runs (14 atoms, 4×4×4 k-mesh, spin-polarised): from 5.8 min (5 steps) to 12 min (7 steps) on 16 vCPUs, summing to 62 min."]}}